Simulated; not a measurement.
{"formula": "Sr2Ir4Sn3Bi", "space_group": "P-4m2", "property": "orbital make-up of the electronic states", "method": {"name": "r²SCAN, with Löwdin's projections of the states", "program": "our DFT code", "known_error": "In our tests on 61 crystals, our DFT code and VASP agreed within 0.05 eV on a centre and 1 point on a share nine times in ten, but another choice of orbitals often changes a share by 10 to 60% of itself, and typically moves a centre by 0.1 eV, or by 0.3 for an early metal's d and 0.7 for a metal's p."}, "notes": ["Our DFT code projects the states on free atoms' orbitals, made orthogonal by Löwdin's method, and our own script averages over energy, so counts and shares are approximate.", "A shell's centre is the mean energy of the middle 80% of its filled states, over all its element's atoms, and its marks are the means around their 10% and 90% points. Its count includes its share of the bonds, so a formally empty shell has one too.", "Energies are from the Fermi level, and states are counted down to −12 eV, or −17 for Sn 5s, Sn 5p, Bi 6s and Bi 6p. A shell may have gaps between its marks, so its centre is a mean and needn't be a level. Weight in a distant band can pull a mark far out, and the centre too.", "Densities of states are of both spins, and are converged to about 5%, except beside narrow peaks and in dips. Those at the Fermi level are averaged over about 0.1 eV, so beside a steep edge they take in its tail.", "The rest of the states lies in shells that aren't named, such as most elements' outer s, or in no orbital, as between the atoms. Most metals' empty p shells aren't projected on, so their neighbours' counts and shares take in part of that weight.", "The empty d shell of Sr is projected on for the shares, and not for the counts.", "The d shell of Sr is wide enough to take in part of the neighbours' states, so its weight at the Fermi level can be too high.", "These states are calculated without spin–orbit coupling, which would split Bi 6p, Ir 5d and Sn 5p."], "structure": {"cell": {"a": 4.581, "c": 10.829}, "sites": [["Sr", "2g", 0, 0.5, 0.2408], ["Ir", "1a", 0, 0, 0], ["Ir", "1b", 0.5, 0.5, 0], ["Ir", "2g", 0, 0.5, 0.6315], ["Sn", "1c", 0.5, 0.5, 0.5], ["Sn", "2g", 0, 0.5, 0.8741], ["Bi", "1d", 0, 0, 0.5]], "relaxed_in": "r²SCAN", "starting_structure": "a calculated one from the Alexandria database"}, "values": {"filled_shells": {"Ir 5d": {"electrons_per_atom": 8.3, "centre_eV": -2.53, "lower_mark_eV": -4.4, "upper_mark_eV": -1.2}, "Sn 5s": {"electrons_per_atom": 1.5, "centre_eV": -8.04, "lower_mark_eV": -9.3, "upper_mark_eV": -3.1}, "Sn 5p": {"electrons_per_atom": 2.8, "centre_eV": -3.5, "lower_mark_eV": -5.7, "upper_mark_eV": -0.9}, "Bi 6s": {"electrons_per_atom": 1.7, "centre_eV": -11.74, "lower_mark_eV": -12.7, "upper_mark_eV": -5.3}, "Bi 6p": {"electrons_per_atom": 3.3, "centre_eV": -3.98, "lower_mark_eV": -7.2, "upper_mark_eV": -0.7}}, "states_at_the_fermi_level_per_eV_per_atom": 0.49, "mean_states_per_eV_per_atom_in_ranges_from_the_fermi_level": {"−1.5 to 0 eV": 0.52, "−0.3 to 0 eV": 0.46, "0 to 0.3 eV": 0.48, "0 to 1.5 eV": 0.51}, "shares_at_the_fermi_level_percent": {"Ir 5d": 40, "Sn 5p": 20, "Sr 4d": 17, "Bi 6p": 10, "Sn 5s": 3, "Bi 6s": 1, "the rest": 9}, "states_at_the_fermi_level_per_eV_per_atom_of_its_element": {"Sr 4d": 0.41, "Ir 5d": 0.49, "Sn 5s": 0.05, "Sn 5p": 0.33, "Bi 6s": 0.049, "Bi 6p": 0.49}}, "ground_state": {"method": "r²SCAN", "program": "our DFT code", "energy_above_hull_meV_per_atom": 95, "magnetic_order": "none"}, "notes_on_the_results": {"notes": ["Within 1.5 eV of the Fermi level the density of states, per eV and atom and averaged over about 0.1 eV, is highest (0.99) at the lower end of that range. Within 1.5 eV of the Fermi level it is lowest (0.37) at the upper end of that range."]}, "run_times": {"this_property": ["Our DFT code, r²SCAN single point with density of states, 2 runs (10 atoms, 256 k-points, 1,176-point k-mesh for the density of states): 26 to 35 s each on 16 vCPUs (AMD EPYC).", "Of these, the runs added for the analysis of the shells (methods run: r²SCAN) used 6.9 vCPU-minutes.", "Of these, the runs added for the analysis of the Fermi level (methods run: r²SCAN) used 9.3 vCPU-minutes.", "A calculation may also rest on runs that weren't added for it."]}}